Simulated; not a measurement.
{"film": "amorphous In₂O₃", "defect": "one added H", "method": "Plane-wave PAW DFT in VASP 6.6.1, with the potentials In_d, Ga_d_GW, Zn, O and H, at 450 eV, in a periodic amorphous cell of about 72 metal atoms, made self-consistent at the one k-point (¼, ¼, ¼). Each run begins with a rough one in PBEsol, which in a charged cell gives a BRMIX warning, as it starts from neutral atoms. Every run is a single point at a structure that r²SCAN relaxed in our DFT code, in a cell that a learned potential had quenched. A defect's structure is a minimum from a search about one site. It needn't be the lowest there, nor its charge the stable one. The cell has one defect for about 100 O, and a uniform background cancels any charge. Its O are matched to the perfect film's by the least movement, which also names any vacant site, and a distance from the defect is from the nearest of that site and its H. r²SCAN and LAK are meta-GGAs, and HSE06 is a screened hybrid. A shift is a core electron's binding energy, as XPS sees it, less its element's mean in the perfect cell. An initial-state shift has no hole, and is that of the depth of r²SCAN's 1s level, for the metals too. A shift with the hole comes from the cost in total energy of taking an electron from one atom's O 1s, In 3d, Ga 2p or Zn 2p shell and out of the cell, while the valence electrons relax, without spin, and the atoms and the other core electrons are held. That cost less the 1s level's depth is set against its mean over eight O, or two atoms of that metal, drawn at random from the perfect cell, and the difference is added to the initial-state shift. A defect's cell is aligned with the perfect one on the levels of the half of the atoms that lie furthest from the defect. The atoms described are any hydroxyl's O, the nearest metal to any H on metal and, where electrons are trapped, the nearby metal or pair of metals whose spheres gain most s electrons in r²SCAN. Beside an H, those must also match the metals that hold the electrons in our DFT code. If that leaves no O or no metal, the most changed one is added, which is that within 4 Å whose 1s level the defect moves most, up or down. In, Ga and Zn count as bonded to O within 2.65, 2.35 and 2.5 Å, and to H within 2.45, 2.2 and 2.25, and H to O within 1.3.", "film's_making": "The film is modelled by 7 cubic, periodic and stoichiometric cells of 180 atoms, with no surface and no hydrogen of their own. A learned potential cooled each from a melt, at 30 K/ps from 1,900 to 700 K, at no pressure. Most compositions were cooled more slowly, but those like this one then tend to crystallise. 5 more of this film's cells were dropped for beginning to crystallise. r²SCAN relaxed the cells to zero pressure, though a cube keeps a shear stress of about 1 GPa, and aged them: it put a vacancy (neutral, and +2) or a proton at each O, or a hydride beside each metal atom, relaxed, undid that and relaxed again, and kept any form that was over 0.04 eV lower with no O–O or metal–metal bond. A wider search can still find lower ones. A sputtered or ALD film isn't made so, and its structure may differ.", "known_errors": "An initial-state shift can have the wrong sign beside a defect: in our first 450 or so defects, r²SCAN's hole added 0.4 to 1.0 eV at a hydroxyl, and took 0.3 to 1.0 eV from a metal with trapped electrons, 0.2 ± 0.1 from a hydride's metal and 0.1 ± 0.2 from an O beside a vacancy. Beside a charged defect that was alone, with no free carriers, the shifts would be roughly 0.2 eV higher for each positive charge and lower for each negative one, which can be 100% of them, and that isn't added. The few drawn atoms leave the zero of the shifts with a hole unsure by about 0.04 eV, or 8% of a shift of 0.5 eV. In five defects' cells, a cutoff of 600 eV or four k-points moved r²SCAN's shifts by at most 0.01 eV, or 2% of their mean size. Between gases, such shifts were within about 5% of those of PySCF with all electrons, though each metal had only two or three gases. No larger cell was tried, and no second code has repeated a film.", "lab_check": "Against hydroxyls' measured O 1s shifts in eight crystalline hydroxides and oxyhydroxides, r²SCAN's were 14% (0.16 eV) off on average, mostly too small, which passes our bar of 25%. LAK's and HSE06's were 12% off. In amorphous InGaZnO₄, ZnGa₂O₄ and ZnAl₂O₄, seven separations of O 1s from a metal's line, less the same in that metal's own oxide, were 92% (0.23 eV) off in r²SCAN, which misses that bar, though the sources themselves scatter by 0.1 to 0.3 eV. The shifts of metal–metal bonds in GaSe and InSe had the right sign and were 33% too small, but are too few for a test. No shift at a vacancy or a hydride was checked.", "series": "XPS shifts: added H atoms in amorphous In₂O₃", "cell": {"name": "cell 5, site 125", "atoms_with_no_defect": "In72 O108", "side_Å": 13.43, "film's_density_g/cm³": 6.77}, "charge": "−1", "hydrogen_is": "H on metal", "atoms_within_4_Å_of_the_defect_or_described_below,_by_their_numbers_in_this_cell,_xyz_in_Å": "H 180: 0.00 0.00 0.00; In 39: -1.47 0.66 1.02; In 61: 1.18 -1.26 0.97; O 74: -1.29 1.77 -1.23; O 125: -0.77 -1.50 1.94; O 90: 0.01 2.24 1.53; O 140: 2.51 -0.80 -0.65; In 24: 0.52 2.72 -0.61; O 77: 0.70 -2.90 -0.46; O 150: 1.71 -0.15 2.62; O 126: 2.44 2.20 -0.03; O 156: -3.12 -0.66 0.86; In 52: -0.58 -2.60 -2.03; O 111: -1.64 -1.07 -2.73; In 60: -1.35 0.95 -3.21; O 143: -1.43 0.88 3.26; O 104: -2.35 -3.00 -0.51; In 25: 3.53 0.93 -1.28; O 117: -3.15 2.13 0.84; In 30: 0.72 1.38 3.57", "about_this_form": ["This form came from a search for H on metal, which usually isn't the lowest at this charge: in r²SCAN a hydroxyl beside a metal–metal bond is often lower."], "atoms": [{"line": "O 1s of atom 125", "is": "the most changed O within 4 Å", "neighbours_(and_how_many_O_each_metal_has)": "In at 2.10 Å (6 O), In at 2.15 Å (6 O), In at 2.18 Å (5 O), In at 2.45 Å (6 O)", "from_the_defect_Å": 2.57, "in_the_perfect_film": "In at 2.15 Å (5 O), In at 2.22 Å (6 O), In at 2.25 Å (6 O), In at 2.34 Å (6 O)", "moved_from_there_Å": 0.4, "initial-state_shift_in_r²SCAN_eV": -0.66, "of_which_the_change_from_the_perfect_film_eV": -0.55, "shift_with_the_hole_eV": {"r²SCAN": -0.69, "LAK": -0.74, "HSE06": -0.74}}, {"line": "In 3d of atom 39", "is": "the nearest metal to an H on metal", "neighbours": "O at 2.12, 2.23, 2.24, 2.25, 2.45 and 2.52 Å; H at 1.91 Å; nearest metal In at 3.22 Å", "from_the_defect_Å": 1.91, "in_the_perfect_film": "O at 2.11, 2.20, 2.20, 2.23, 2.25 and 2.35 Å; nearest metal In at 3.20 Å", "moved_from_there_Å": 0.13, "initial-state_shift_in_r²SCAN_eV": 0.0, "of_which_the_change_from_the_perfect_film_eV": -0.09, "shift_with_the_hole_eV": {"r²SCAN": -0.15, "LAK": -0.17, "HSE06": -0.18}}], "other_atoms_within_4_Å": {"columns": "the atom (and its neighbours), its distance from the defect in Å, its initial-state shift in r²SCAN, and the change in that from the perfect film, in eV", "rows": ["In 61 (5 O and 1 H, was 5 O) 1.98 -0.36 -0.24", "O 74 (In4) 2.51 0.09 -0.28", "O 90 (In4) 2.71 -0.22 -0.28", "O 140 (In3) 2.72 -0.41 -0.19", "In 24 (6 O) 2.84 0.14 0.02", "O 77 (In4) 3.01 0.27 0.01", "O 150 (In3) 3.13 -0.56 -0.09", "O 126 (In3) 3.29 -0.15 -0.14", "O 156 (In4) 3.30 -0.48 0.03", "In 52 (5 O) 3.35 -0.23 0.01", "O 111 (In3) 3.36 -0.23 -0.03", "In 60 (5 O) 3.61 -0.24 -0.11", "O 143 (In4) 3.67 -0.24 -0.08", "O 104 (In4) 3.84 -0.12 -0.06", "In 25 (5 O) 3.86 -0.15 0.03", "O 117 (In4) 3.89 -0.14 -0.16", "In 30 (6 O) 3.90 -0.06 -0.09"]}, "initial-state_shifts_in_r²SCAN_of_the_cell's_108_O": {"mean_change_from_the_perfect_film_of_the_12_within_4_Å_eV": -0.15, "greatest_eV": {"here": 0.72, "at_the_same_sites_in_the_perfect_film": 0.71}, "number_over_+0.8_eV": {"here": 0, "at_the_same_sites_in_the_perfect_film": 0}}, "rough_addition_to_the_shifts_beside_the_defect_if_it_were_alone,_with_no_background_or_free_carriers,_as_a_point_charge_in_the_film's_calculated_static_permittivity_eV": -0.16, "mean_seconds_for_one_hole_on_16_vCPUs,_with_the_last_two_starting_from_r²SCAN's_orbitals": {"the start in PBEsol": 321, "r²SCAN": 522, "LAK": 527, "HSE06": 2128}, "run_times": ["r²SCAN ground state, with core levels and field gradients, in VASP, 2 runs (180 to 181 atoms): 774 to 911 s each on 16 vCPUs (AMD EPYC, Intel Xeon).", "single points with a core hole in r²SCAN, then LAK, then HSE06, in VASP, 2 runs (181 atoms): 3,280 to 3,717 s each on 16 vCPUs (Intel Xeon).", "LAK ground state, with core levels and field gradients, in VASP (181 atoms): 668 s on 16 vCPUs (Intel Xeon).", "HSE06 ground state, with core levels and field gradients, in VASP (181 atoms): 2,202 s on 16 vCPUs (Intel Xeon)."]}